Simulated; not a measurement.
{"formula": "Ti2RhIr", "space_group": "Cmcm", "property": "electric field gradients and quadrupole couplings", "method": {"name": "r²SCAN", "program": "dft", "known_error": "These runs use's own PAW data, which differ from the ground state's."}, "notes": ["The gradients are for atoms at rest. Vzz is the tensor's principal value of largest size. A coupling is the size of eQVzz/h, for the isotope's tabulated quadrupole moment Q (Stone, IAEA, INDC(NDS)-0833, 2021). A site's number counts its element's sites in the structure's order.", "Spin–orbit coupling is left out, which can move the gradients at and beside Ir. In our tests it moved some heavy elements' by next to nothing, and Bi's in Bi₂Se₃ by over half."], "caution": "Some of these results are doubtful; see the notes after them.", "values": {"sites": {"Ti1": {"Vzz_1e21_V_per_m2": 2.12, "asymmetry": 0.28, "isotope": "49Ti", "quadrupole_coupling_size_MHz": 12.6, "highest_NQR_line_MHz": 2.69}, "Ti2": {"Vzz_1e21_V_per_m2": -1.8, "asymmetry": 0.25, "isotope": "49Ti", "quadrupole_coupling_size_MHz": 10.8, "highest_NQR_line_MHz": 2.29}, "Rh": {"Vzz_1e21_V_per_m2": -5.0, "asymmetry": 0.12}, "Ir": {"Vzz_1e21_V_per_m2": -9.89, "asymmetry": 0.91, "Vzz_axis": "along c", "isotope": "191Ir", "quadrupole_coupling_size_MHz": 195, "highest_NQR_line_MHz": 110}}}, "structure": {"cell": {"a": 3.034, "b": 18.934, "c": 4.246}, "sites": [["Ti", "4c", 0, 0.0594, 0.25], ["Ti", "4c", 0, 0.8024, 0.25], ["Rh", "4c", 0, 0.4436, 0.25], ["Ir", "4c", 0, 0.6681, 0.25]], "relaxed_in": "r²SCAN", "starting_structure": "a guess, made by putting other elements into another crystal's structure, and relaxing or resizing it with learned potentials"}, "ground_state": {"method": "r²SCAN", "program": "dft", "energy_above_hull_meV_per_atom": 0, "magnetic_order": "none"}, "notes_on_the_results": {"notes": ["By Löwdin's projections in the DFT code, Ir's d orbitals hold 8.00 electrons, and dxy + dx²−y² − (dxz + dyz)/2 − dz² is −0.01, with z along the axis of Vzz. These counts move charge from anions to cations, so they compare only between sites with like neighbours, and to about 0.03 electron. A positive imbalance makes Vzz more positive, but uneven p orbitals, which aren't counted, often outweigh it.", "The gradient at Ir is less sure than the known error says.", "At Ti1, Ti2 and Rh, a coarser mesh of k-points may change the gradient by up to a quarter, or by 0.04 × 10²¹ V/m² where it is small.", "Where the asymmetry is near 1, Vzz's sign and axis say little."]}, "run_times": {"this_property": ["r²SCAN single point with electric field gradients (8 atoms, 3,600 k-points): 3.2 min on 4 vCPUs (Intel Xeon).", "r²SCAN single point with electric field gradients on a coarser k-mesh as a check (8 atoms, 1,800 k-points): 73 s on 4 vCPUs (Intel Xeon).", "r²SCAN single point (8 atoms, 720 k-points): 25 s on 4 vCPUs (AMD EPYC).", "Together these used 19 vCPU-minutes."]}}